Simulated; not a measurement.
{"formula": "Ra2Cu2CmNbO8", "space_group": "P4/mmm", "property": "effective masses", "method": {"name": "r²SCAN without spin–orbit coupling or phonons, as the bare bands' conductivity masses, averaged over each edge's carriers at 300 K", "program": "The DFT code and BoltzTraP2 26.3.1"}, "notes": ["A carrier's mass is the harmonic mean over directions.", "The distance to the next band is the least at one k-point, among the states within 0.1 eV of the edge.", "The moments are held in their order, which a real crystal may have lost at 300 K. Another order, even of nearly the same energy, can halve or double a heavy mass.", "Values are capped at 50 mₑ. A heavier mass is only rough, and the interpolation's noise can make it far too light.", "In reality an actinide's 5f bands are much changed by spin–orbit coupling and by correlation, which are left out, so the figures for any edge that is made of them are only a rough guide.", "The remaining notes are on the crystal's structure and ground state.", "Nearly all the compounds of Cm and Ra from which the hull is built are copies of like elements' compounds, so a missing competing phase is likelier than usual.", "r²SCAN binds monovalent Cu in oxides too weakly against divalent Cu and the metal, by about 0.1 eV for each Cu atom in our test against measurement. So it makes Cu₂O unstable against CuO and Cu, though the real one is stable.", "With spin–orbit coupling a gap in r²SCAN is usually too narrow, so it needn't be nearer the real one than the gap without.", "r²SCAN can choose the wrong magnetic order, or give one to a crystal that really has none."], "caution": "Some of these results are doubtful; see the notes after them.", "values": {"electron_mass_mₑ": 1.0, "electron_masses_by_direction_mₑ": {"in the ab plane": 0.71, "along c": 9.9}, "electron_density_of_states_mass_mₑ": 2.0, "effective_density_of_conduction_states_at_300_K_per_cm3": 7.1e+19, "distance_to_the_next_conduction_band_of_its_spin_eV": 0.0, "hole_mass_mₑ": 4.4, "hole_masses_by_direction_mₑ": {"in the ab plane": 2.9, "along c": "over 50"}, "hole_density_of_states_mass_mₑ": 4.3, "effective_density_of_valence_states_at_300_K_per_cm3": 2.2e+20, "distance_to_the_next_valence_band_of_its_spin_eV": 0.16}, "structure": {"cell": {"a": 3.978, "c": 12.296}, "sites": [["Ra", "2g", 0, 0, 0.3049], ["Cu", "2h", 0.5, 0.5, 0.1331], ["Cm", "1a", 0, 0, 0], ["Nb", "1d", 0.5, 0.5, 0.5], ["O", "2e", 0, 0.5, 0.5], ["O", "2h", 0.5, 0.5, 0.3401], ["O", "4i", 0, 0.5, 0.1212]], "relaxed_in": "r²SCAN", "starting_structure": "a guess, made by putting other elements into another crystal's structure, with its cell estimated from like compounds, by learned potentials and a fit to DFT's volumes"}, "ground_state": {"method": "r²SCAN", "program": "dft", "energy_above_hull_meV_per_atom": 18, "magnetic_order": "antiferromagnetic"}, "notes_on_the_results": {"notes": ["Spin–orbit coupling, which is left out, takes much of r²SCAN's gap, so the real masses may be far from these, and even several times lighter.", "Two bands of one spin meet at the conduction bottom, to within 5 meV.", "Holes: 2.94 mₑ in the ab plane and 3800 along c, with a harmonic mean of 4.41. Their density-of-states mass, with all bands and valleys, is 4.26 mₑ. At the edge's own wavevector, the next band of its spin lies 0.70 eV lower. Among the states within 0.1 eV of the edge, that vertical distance falls to about 0.16 eV.", "HSE06 puts a band edge in another valley, so the masses may differ from these.", "The gap of these bands, 0.16 eV, is well under HSE06's, 2.12, so their edges may be other states than the real ones, or have other shapes.", "The magnetic cell is twice as large as the crystal's primitive cell. That folds the bands, so the next band can be the same one, brought from another wavevector.", "The remaining notes are on the crystal's structure and ground state.", "Without a U, the gap in r²SCAN of a compound with moments on an open d shell can be several times too narrow."], "on_the_method": {"known_error": "We have no test on magnets or on bands as narrow as its holes', whose masses depend strongly on the functional, and whose real carriers often hop as small polarons."}}, "run_times": {"this_property": ["r²SCAN single point with band energies, 5 runs (28 atoms, 100 k-points, spin-polarised): from 1.9 min (bands at 24 k-points) to 19 min (bands at 320 k-points) on 16 vCPUs (Intel Xeon), summing to 47 min.", "BoltzTraP2, band interpolation and Boltzmann transport (28 atoms, 8 bands, 215 irreducible k-points): 4 s on 4 vCPUs (AMD EPYC).", "Together these used 13 vCPU-hours."]}}